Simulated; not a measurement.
{"formula": "ZrNiIn", "space_group": "P-62m", "property": "plasma frequency and Fermi velocity", "method": {"name": "r²SCAN", "program": "The DFT code and BoltzTraP2 26.3.1", "known_error": "In our tests on 28 metals, its plasma frequencies missed the measured ones by 13% in the median and were mostly too high, most of all in the magnets Fe and FeSn, at 1.7 and 2.6 times the measured."}, "notes": ["BoltzTraP2 interpolated the bands from 294 irreducible k-points. The sums over the Fermi surface are at 300 K, without spin–orbit coupling. The plasma frequency is Drude's, unscreened. All electrons are taken to have one mean free path λ, which isn't calculated. Correlations that make electrons heavier are left out."], "caution": "Some of these results are doubtful; see the notes after them.", "structure": {"cell": {"a": 7.199, "c": 3.541}, "sites": [["Zr", "3f", 0.4032, 0, 0], ["Ni", "1a", 0, 0, 0], ["Ni", "2d", "1/3", "2/3", 0.5], ["In", "3g", 0.7377, 0, 0.5]], "relaxed_in": "r²SCAN", "starting_structure": "a calculated one from the Alexandria database"}, "values": {"plasma_frequency_eV": 2.56, "rms_fermi_velocity_1e5_m_per_s": 3.75, "resistivity_times_mean_free_path_1e-16_ohm_m2": 28.2, "lowest_plasma_frequency_eV": 0.7, "highest_plasma_frequency_eV": 4.33, "resistivity_times_mean_free_path_along_best_axis_1e-16_ohm_m2": 9.91, "resistivity_times_mean_free_path_along_worst_axis_1e-16_ohm_m2": 365}, "ground_state": {"method": "r²SCAN", "program": "dft", "energy_above_hull_meV_per_atom": 12, "magnetic_order": "none"}, "notes_on_the_results": {"notes": ["The plasma frequency is 0.70 eV in the ab plane and 4.33 along c, with a root mean square of 2.56. On their own k-mesh, these sums have 0.32 states per eV and atom at the Fermi level.", "The resistivity times λ is 365 × 10⁻¹⁶ Ω m² in the ab plane and 9.91 along c, with a harmonic mean of 28.2.", "Its free electrons move almost only along one direction. Such a metal often opens a gap by a Peierls distortion, which needs a larger cell or less symmetry than the relaxation allows.", "The remaining notes are on the crystal's structure and ground state.", "The crystal lies 12 meV per atom above another structure of this formula, one from Alexandria in space group Pmma."]}, "run_times": {"this_property": ["r²SCAN single point with band energies, 2 runs (9 atoms, 396 k-points): 22 s (bands at 56 k-points) and 26 s (bands at 120 k-points) on 4 vCPUs (AMD EPYC).", "r²SCAN single point with band energies, 3 runs (9 atoms, 396 k-points): from 18 s (bands at 294 k-points) to 23 s (bands at 320 k-points) on 16 vCPUs (AMD EPYC), summing to 60 s.", "BoltzTraP2, band interpolation and Boltzmann transport, 3 runs (9 atoms, 5 bands): from 3 s (56 irreducible k-points) to 4 s (294 irreducible k-points) on 4 vCPUs (AMD EPYC), summing to 10 s.", "Together these used 20 vCPU-minutes."]}}